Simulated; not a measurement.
{"formula": "TeO2", "space_group": "P2_12_12_1", "property": "point defect", "of": {"defect": "S on O's site", "site": ["O", "4a", 0.1712, 0.2464, 0.2246]}, "method": {"name": "HSE06 supercell at one k-point, with the atoms held where r²SCAN left them after a search in PBEsol, and corrected for its size", "program": "VASP 6.6.1, with our DFT code for the band gap and the permittivities, and pydefect 0.10.1 for the correction", "known_error": "This sort of defect wasn't checked systematically, but donors' levels deeper than 0.1 eV were 0.3 eV from measured ones on average, and anion vacancies' 0.5 eV."}, "notes": ["An electron that might trap itself beside it wasn't sought. Only the nearest neighbours are listed, so longer bonds may be left out.", "The remaining notes are on the crystal's structure and ground state.", "The gap in r²SCAN is typically 20 to 30% too narrow, by our tests.", "With spin–orbit coupling a gap in r²SCAN is usually too narrow, so it needn't be nearer the real one than the gap without."], "caution": "Some of these results are doubtful; see the notes after them.", "structure": {"cell": {"a": 4.433, "b": 4.882, "c": 8.785}, "sites": [["Te", "4a", 0.1184, 0.0321, 0.3975], ["O", "4a", 0.1712, 0.2464, 0.2246], ["O", "4a", 0.2252, 0.3572, 0.5397]], "relaxed_in": "r²SCAN", "starting_structure": "a measured one from the Crystallography Open Database"}, "values": {"host_band_gap_eV": 4.25, "stable_charges": null, "transition_levels": [{"charges": "+3/+2", "above_valence_band_eV": 1.06, "below_conduction_band_eV": 3.18}, {"charges": "+2/0", "above_valence_band_eV": 1.47, "below_conduction_band_eV": 2.77}, {"charges": "0/-2", "above_valence_band_eV": null, "below_conduction_band_eV": null}]}, "ground_state": {"method": "r²SCAN", "program": "our DFT code", "energy_above_hull_meV_per_atom": 0, "magnetic_order": "none"}, "notes_on_the_results": {"notes": ["Charges from +4 to −2 were calculated, in a supercell of 48 atoms whose images lie 9.8 Å apart. There, at one mean-value k-point, away from Γ, VASP relaxed 23 defect structures with PBEsol, and then, with r²SCAN, the best at each charge that the defect held. A relaxation stops, often at its first step in the second functional, once it is predicted to gain under 4 meV more in the first or 8 meV in the second, and that gain is counted. One that runs out of steps may have up to 50 meV left. The size correction (after Kumagai and Oba) uses a static permittivity of 11 to 22 by axis. Of two sites it is on the one that is lowest at a charge of 0, by 0.56 eV in PBEsol. Its other charges were started only there, and on another site its levels may differ.", "VASP then ran HSE06 on seven of the defect's structures and on the perfect cell, with the atoms held. Those are the states that were stable in r²SCAN or might become so, and the hybrid hasn't tested any other charge. The valence-band top is the perfect cell's highest level, moved by r²SCAN's step from its k-point to the true top, and the gap of 4.2 eV is HSE06's by our DFT code. These values leave out spin–orbit coupling, which narrows the ground state's gap by 0.13 eV.", "The study in r²SCAN has these doubts. At a charge of −2, but for the move of the conduction-band bottom to HSE06's, electrons are bound hardly more deeply than in the perfect crystal, if at all, and may lie on the host. So that charge isn't counted. Whether a charge more negative than 0 is stable isn't known, since that turns on an energy that this method can't give. The hybrid ran only on its structures, so a level beside a charge of −2 isn't settled here either.", "As the Fermi level rises through the gap, the defect's charge seems to go from +3 to +2, then 0, then −2. (+3/+2) lies 1.06 eV above the valence-band top and 3.18 eV below the conduction-band bottom. (+2/0) lies 1.47 eV above the valence-band top and 2.77 eV below the conduction-band bottom. It takes more than one electron at once (negative U), and there the charge +1 lies 0.78 eV higher. (0/−2) isn't settled, and came out 3.59 eV above the valence-band top and 0.66 eV below the conduction-band bottom. It takes more than one electron at once (negative U), and there the charge −1 lies 0.38 eV higher.", "Counting from the valence-band top, the study from r²SCAN's energies, in the same gap, has (+3/+2) at 1.06 eV; (+2/0) at 1.38 eV; (0/−2) at 3.48 eV. Not all of that study's levels are settled.", "At a charge of 0, it has 2 Te at 2.30 to 2.68 Å and 1 O at 2.63 Å, where O had 2 Te at 1.86 to 2.18 Å and 1 O at 2.57 Å, and lies 0.5 Å off the site. At a charge of −2, it has 2 Te at 2.36 to 2.57 Å and 1 O at 2.68 Å, where O had 2 Te at 1.86 to 2.18 Å and 1 O at 2.57 Å, and lies 0.5 Å off the site, and one O atom has moved 0.8 Å off its site. At a charge of +2, it has 1 O at 1.63 Å, where O had 2 Te at 1.86 to 2.18 Å, and lies 0.7 Å off the site, and one O atom has moved 1.3 Å towards the defect's site. At a charge of +3, with one unpaired electron and 81% of the atoms' spin on one S and one O, it has 1 O at 1.52 Å, where O had 2 Te at 1.86 to 2.18 Å, and lies 0.8 Å off the site, and one O atom has moved 1.4 Å towards the defect's site.", "At a charge of +3, HSE06 leaves a force of 1.0 eV/Å, net of any in the perfect cell, on an atom, so that state might gain up to some tenths of an eV by relaxing.", "HSE06 often makes so wide a gap too narrow, by a few tenths of an eV or, in the widest, by over 2 eV, so levels may lie further from one edge or both than is given, and one just inside the true gap may be missed."]}, "run_times": {"this_property": ["Our DFT code, r²SCAN single point (12 atoms, 48 k-points): 8 s on 4 vCPUs (AMD EPYC).", "Our DFT code, HSE06 single point with band energies (12 atoms, 32 k-points, bands at 4 k-points): 43 s on 16 vCPUs (AMD EPYC).", "Our DFT code, r²SCAN single point with band energies (12 atoms, 108 k-points, bands at 4 k-points): 9 s on 4 vCPUs (AMD EPYC).", "Our DFT code, r²SCAN DFPT Γ-point phonons, permittivity and Born charges with their ground state (12 atoms, 48 k-points, further k-points of its own for the field's response): 21 s on 16 vCPUs (AMD EPYC).", "pydefect, finite-size charge corrections, 36 runs: 2 to 3 s each on 4 vCPUs, summing to 81 s.", "Its runs, timed or not, include those on the perfect crystal, and the semilocal search for the defect's structures."]}}